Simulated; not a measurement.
{"material": "amorphous Zn₅₇In₂₉Ga₁₄ oxide", "family": "amorphous oxide semiconductors", "design": {"base": "Zn", "second": "Ga", "second_percent": 14, "third": "In", "third_percent": 29, "fourth": null, "fourth_percent": 0}, "nominal_atomic_percent": {"Ga": 6.32, "In": 13.09, "O": 54.85, "Zn": 25.73}, "method": "The learned potential PET-MAD-S 1.6 cooled 6 melts of about 101 atoms (starting temperature 2900 to 3300 K) at 63 to 72 K/ps, with its pressure corrected to DFT's, to 45% of their starting temperature, and then to 300 K in a few ps. r²SCAN+rVV10 then relaxed each glass's atoms and volume at 0 K. Springs kept the hot anions from pairing. So fast a quench leaves more disorder than a real glass has, and the composition may really crystallise or unmix. VASP then calculated the cells in r²SCAN+rVV10 at one k-point, without spin. A cell counts as relaxed if no force is over 0.15 eV/Å. A learned potential proposes how the ions follow a strain or a field, and directions in which it slides are pinned. That can leave one cell's modulus a fifth too high. The moduli are Voigt's averages, an upper bound. Neighbours are counted within 1.32 times the cation's usual distance to its three nearest anions, and their means are over the cations. The mean bond length averages each kind of bond's median. The formation energy is from the elements' crystals and molecules, whose runs had their own cutoff and k-meshes, with no correction. The electrons' responses are plain r²SCAN's. ε∞ is from our DFT code, by perturbation theory on a 3×3×3 mesh, with the cells as VASP had relaxed them. The ions' part of κ is VASP's, with Born charges from a finite field at one k-point. The spectrum is VASP's, of independent electrons on a 3×3×3 mesh, with the empty bands raised by HSE06's shift. Tauc's line is fitted where α is 30,000 to 200,000 per cm, and no gap is given where it ends well below the cells' lowest transitions. The index is at 633 nm, from our DFT code's ε∞, with that spectrum's dispersion.", "check_against_measurements": {"summary": "Against measurements on dense films and bulk glasses of oxides and oxynitrides, this method's mean error, and its root-mean-square error in a change, were: density 1% low and 5% (45 cases); Young's modulus 18% low and 21% (29 cases); index 1% high and 3% (34 cases); dielectric constant κ 3% low and 37% (76 cases); Tauc gap 13% low and 23% (31 cases, and 1 with no value). Over amorphous materials of all sorts, they were 1% high and 2% for 50 bond lengths, and 1% high and 13% for 53 coordination numbers. No formation energy or thermal conductivity was compared. Those cases had ε∞ from VASP's finite field at one k-point, so the index and κ with our DFT code's ε∞ haven't been compared with measurements.", "properties": {"density": {"bar": "met", "least_change_taken_as_resolved": "12%"}, "Young's modulus": {"bar": "missed, with an error in a change of 21% (23% among films), against a bar of 11% and 64% for predicting no change", "least_change_taken_as_resolved": "26%"}, "refractive index": {"bar": "missed, with an error in a change of 4.1% among films, against a bar of 3.5% and 19% for predicting no change", "least_change_taken_as_resolved": "7%"}, "dielectric constant κ": {"bar": "missed, with an error in a change of 37% (45% among films), against a bar of 15% and 90% for predicting no change", "least_change_taken_as_resolved": "57%"}, "mean bond length": {"bar": "missed, with an error in a change of 2.7% among films, against a bar of 2% and 22% for predicting no change", "least_change_taken_as_resolved": "4%"}, "mean coordination number": {"bar": "missed, with an error in a change of 13% (15% among films), against a bar of 10% and 69% for predicting no change", "least_change_taken_as_resolved": "17%"}}}, "density_g_per_cm3": {"mean": 6.012, "standard_error": 0.059, "cells": 6}, "youngs_modulus_gpa": {"mean": 96.54, "standard_error": 2.371, "cells": 6}, "refractive_index": {"mean": 2.145, "standard_error": 0.012, "cells": 4}, "static_dielectric_constant": {"mean": 14.058, "standard_error": 0.543, "cells": 4}, "mean_coordination": {"mean": 4.631, "standard_error": 0.042, "cells": 6}, "mean_bond_length_angstrom": {"mean": 2.03, "standard_error": 0.004, "cells": 6}, "formation_energy_ev_per_atom": {"mean": -1.689, "standard_error": 0.007, "cells": 6}, "reuss_lower_bound_on_youngs_modulus_gpa": 84.15, "neighbours": {"Ga": {"O": {"number": 4.421, "median_distance_angstrom": 1.887}}, "In": {"O": {"number": 5.462, "median_distance_angstrom": 2.151}}, "O": {"Ga": {"number": 0.505, "median_distance_angstrom": 1.887}, "In": {"number": 1.312, "median_distance_angstrom": 2.151}, "Zn": {"number": 1.994, "median_distance_angstrom": 1.986}}, "Zn": {"O": {"number": 4.256, "median_distance_angstrom": 1.986}}}, "notes_on_the_results": {"remarks": ["HSE06's highest filled and lowest empty levels at Γ, which may be a defect's, lie 2.35, 1.98, 2.31, 2.17 eV apart in the cells. It puts the six levels on each side of the gap 1.21 eV further apart, on average, than r²SCAN does.", "No Tauc gap is given, since the fitted line ends below the cells' lowest transitions.", "The cells' own indices are 2.122, 2.156, 2.128, 2.174, and those cells' mean density is 5.985 g/cm³."]}, "run_times": ["r²SCAN response to a field in our DFT code, 4 runs (95 to 102 atoms): 28 to 37 s each on one H100."]}